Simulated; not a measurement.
{"formula": "Ca6La2Mn7CrO24", "space_group": "P-1", "property": "band gap", "method": {"name": "HSE06, without phonons or spin–orbit coupling", "program": "dft", "known_error": "In our tests HSE06 and r²SCAN disagreed on which magnets are half-metals, as on Co₂MnSi and Co₂FeSi, and we have no test of one spin's gap against measurement."}, "notes": ["HSE06 exaggerates a metal's splitting of the spins, and can make a half-metal of one that really has no such gap, or no moments.", "The calculation keeps the crystal's symmetry, so it could miss a gap that needs orbitals or charges to order, or atoms to pair.", "The remaining notes are on the crystal's structure and ground state.", "r²SCAN+U can choose the wrong magnetic order, or give one to a crystal that really has none."], "caution": "The crystal's structure or ground state is in some doubt; see the notes after the results.", "values": {"band_gap_eV": 0.0, "gap_of_one_spin_eV": 2.86, "sizes_of_the_largest_moments_within_atomic_spheres_μB": {"Mn": 2.89, "Cr": 2.38}}, "structure": {"cell": {"a": 7.573, "b": 7.543, "c": 7.548, "alpha": 89.87, "beta": 89.98, "gamma": 89.92}, "sites": [["Ca", "2i", 0.2506, 0.7566, 0.2572], ["Ca", "2i", 0.2516, 0.7633, 0.7638], ["Ca", "2i", 0.2525, 0.2684, 0.7685], ["La", "2i", 0.2507, 0.2529, 0.2671], ["Mn", "1a", 0, 0, 0], ["Mn", "1b", 0, 0, 0.5], ["Mn", "1c", 0, 0.5, 0], ["Mn", "1d", 0.5, 0, 0], ["Mn", "1e", 0.5, 0.5, 0], ["Mn", "1f", 0.5, 0, 0.5], ["Mn", "1g", 0, 0.5, 0.5], ["Cr", "1h", 0.5, 0.5, 0.5], ["O", "2i", 0.0021, 0.0403, 0.2504], ["O", "2i", 0.0308, 0.7494, 0.0379], ["O", "2i", 0.035, 0.5396, 0.7503], ["O", "2i", 0.0433, 0.249, 0.5368], ["O", "2i", 0.2432, 0.5297, 0.4609], ["O", "2i", 0.2493, 0.4659, 0.0279], ["O", "2i", 0.2502, 0.0353, 0.993], ["O", "2i", 0.2493, 0.956, 0.4944], ["O", "2i", 0.4589, 0.2433, 0.5347], ["O", "2i", 0.4679, 0.5365, 0.7564], ["O", "2i", 0.4689, 0.7506, 0.0383], ["O", "2i", 0.4979, 0.0403, 0.2495]], "relaxed_in": "r²SCAN+U (U = 1.7 eV on Mn and 1 eV on Cr)", "starting_structure": "a calculated one from the Alexandria database"}, "ground_state": {"method": "r²SCAN+U", "program": "dft", "energy_above_hull_meV_per_atom": 10, "band_gap_eV": 0.0, "magnetic_order": "ferrimagnetic", "kind_of_order_is_decided_in_this_method": false}, "notes_on_the_results": {"notes": ["It is a half-metal in HSE06: the minority spin has a gap of 2.86 eV, with the Fermi level about 1.2 eV above the gap's lower edge.", "In r²SCAN+U it is a half-metal too.", "The remaining notes are on the crystal's structure and ground state.", "The magnetic order is undecided, since the lowest states are too close to rank with confidence.", "The ground state's Fermi level lies about 0.7 eV above a gap of about 0.4 eV, with 4 electrons between them for every 40 atoms.", "The crystal comes out as a metal with its U, which suits insulators: a U favours moments, and an order of charges or orbitals that would open a gap can be missed."]}, "run_times": {"this_property": ["HSE06 single point with band energies, 2 runs (40 atoms, 36 k-points, bands at 7 k-points, spin-polarised): 4.3 min each on 32 vCPUs (AMD EPYC).", "PBEsol+U single point, 6 runs (40 atoms, 8 k-points, spin-polarised): 31 to 36 s each on 4 vCPUs (AMD EPYC), summing to 3.5 min.", "PBEsol+U search for the lowest filling of the orbitals (40 atoms, 8 k-points, spin-polarised, light settings): 3.0 min on 4 vCPUs (AMD EPYC).", "Together these used 5.1 vCPU-hours."]}}